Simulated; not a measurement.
{"material": "amorphous SiO₂/largely crystalline HfO₂ with an oxide layer of 50% Mo and 50% Pm", "family": "dipole layers between amorphous silica and largely crystalline hafnia", "design": {"dopant": "Mo", "codopant": "Pm", "share": 50}, "added_cations_1e14_per_cm2": {"Mo": 3.63, "Pm": 3.63}, "method": "Learned potentials made this structure. NEP89 quenched the two films, and PET-MAD relaxed them, and then, with every mass set to 25 u, melted the middle of the stack at 5000 K, held it at 3200 K for 4.5 ps, cooled it to 1400 K in 9 ps and then to 100 K, and relaxed it. r²SCAN in our DFT code at 500 eV (PAW, Γ point, dipole correction) then relaxed it for up to 12 steps, towards 0.12 eV/Å. Atoms tagged 0 stayed where the potentials put them, and those tagged 2 moved as one body. The undoped stacks' and crystalline oxides' values were calculated beforehand in our DFT code, with the same PAW files. A threshold shift is the vacuum step of a blank, which is the same stack with a layer of HfO₂, less this stack's. The learned potential is poor for open 4f shells, so it melted La in place of Pm, and only the DFT relaxation tells the two apart. There Pm is trivalent, with its 4f electrons held in the core, so their levels are left out of the gap.", "check_against_measurements": "This method missed its check: for six elements, differences between mean shifts were 0.32 V off, where 0.25 was allowed and predicting no change gives 0.44. That supports a large change's direction, and not its size. The other quantities are unchecked. No measured shift was compared for Mo. No measured shift was compared for Pm.", "limits": "There is no silicon channel, gate metal or fixed charge, and the layer was put at the interface by hand. The potentials have no explicit long-range electrostatics. PET-MAD's energies favour large dipoles more than r²SCAN's do, so it probably exaggerates differences between layers. The slab's free faces can set its gap. The melt's height is fixed by an assumed volume for each oxide, which the added thickness mostly repeats.", "note": "This is one small glass. Its step scatters from glass to glass by 0.6 to 1.2 V, depending on the layer, so only the mean of many is a prediction. A state's shares are as our DFT code divides it among the atoms, and another division would give other shares.", "caution": "Some of these results are doubtful; see the notes after them.", "zero_of_the_shifts": "The blank only adds HfO₂ to HfO₂, which should shift nothing, yet its vacuum step lies 0.26 ± 0.05 V from that of the stack with no layer, for an unknown cause. So the zero of these shifts is unsure by about that much, and those from the blank were mostly more negative than the measured ones.", "threshold_shift_of_all_cells_V": {"mean": -0.366, "standard_error": 0.074, "cells": 124, "mean_from_the_stack_with_no_layer": -0.095}, "left_out_of_the_mean_because": "the gap was under 0.2 eV", "r2SCAN": {"vacuum_step_hafnia_less_silica_eV": -4.084, "slab_gap_eV": 0.025, "highest_filled_state_shares": {"O": 0.95, "Si": 0.05, "Hf": 0.0, "Mo": 0.0, "Pm": 0.0}, "lowest_empty_state_shares": {"O": 0.37, "Si": 0.0, "Hf": 0.05, "Mo": 0.56, "Pm": 0.01}, "threshold_shift_V": 3.537, "largest_force_left_eV_per_angstrom": 0.093, "dopants": {"Mo": {"effective_coordination_number": 3.88, "oxygen_bond_angstrom": 1.782, "share_of_its_oxygens_on_Si": 0.12, "share_of_its_oxygens_on_Hf": 0.44}, "Pm": {"effective_coordination_number": 4.3, "oxygen_bond_angstrom": 2.298, "share_of_its_oxygens_on_Si": 0.53, "share_of_its_oxygens_on_Hf": 0.13}}, "Si_O_Si_bridges": 43, "oxygens_on_one_Si": 10, "O_O_bonds": 0}, "structure_from_the_learned_potentials": {"cell_angstrom": [10.5, 10.5, 30.0], "elements": "O O Si Si O O O O O Si O O O Si Si Si O O Si O Si O O Si O Si O Si O O O O O O O Si Si O Si O Si Si Si O O O Si Si O Si O O O O Si O O Si O O O O O O Si O O O O O Si O Hf O O O O Hf Hf Hf O O O O O Hf O Hf O Hf O O O O Hf Hf O O Hf O O O Hf Hf Hf O O O O Hf O O Hf O O Hf Hf O O O O O O O O Hf O Hf O O O O Hf O O O Hf Hf O Hf O O Hf O O O O O Mo O Mo O Pm Pm O O O O O O O Pm O O O Pm O Mo O Mo", "tags": "01011100010100111110101100111011011000000010000101000001101110110101001122121222111121212111222212121112122211222112112212211112111212212221121211111111111111111111111111", "positions_angstrom": [[4.548, 9.423, 6.238], [9.751, 3.433, 9.406], [1.286, 8.733, 8.847], [0.585, 2.591, 9.664], [4.201, 2.781, 14.651], [3.112, 1.291, 10.541], [8.358, 1.677, 8.408], [8.595, 7.397, 7.701], [8.01, 4.345, 7.513], [4.698, 5.445, 9.984], [7.079, 8.586, 5.748], [0.517, 1.536, 10.9], [4.397, 6.359, 8.624], [4.321, 5.8, 7.128], [7.449, 8.796, 12.278], [1.984, 9.772, 13.922], [6.306, 8.462, 13.38], [10.326, 5.319, 7.631], [7.592, 6.242, 10.763], [0.946, 1.65, 8.39], [9.711, 6.478, 8.501], [2.76, 8.645, 8.159], [6.246, 1.275, 9.844], [4.648, 2.891, 13.073], [8.089, 6.135, 5.522], [7.242, 4.876, 6.168], [7.273, 10.373, 11.828], [3.337, 2.673, 9.684], [9.422, 1.861, 15.857], [6.336, 0.711, 5.266], [8.967, 8.438, 12.69], [3.858, 5.939, 11.322], [6.229, 2.314, 7.305], [7.137, 7.766, 11.036], [3.339, 3.511, 12.336], [0.662, 1.818, 6.779], [0.393, 9.435, 6.172], [3.767, 2.085, 8.24], [6.037, 2.273, 5.708], [2.039, 2.406, 6.203], [8.977, 3.139, 7.977], [6.831, 1.205, 8.306], [1.765, 0.489, 11.026], [0.237, 0.528, 5.873], [6.647, 10.227, 7.685], [4.456, 2.57, 5.567], [3.451, 2.866, 6.822], [6.616, 1.286, 11.424], [1.895, 8.942, 5.73], [2.986, 5.108, 12.463], [9.952, 2.892, 6.694], [6.951, 3.549, 5.196], [3.434, 4.455, 7.104], [9.718, 8.455, 5.579], [8.378, 7.651, 6.114], [4.457, 3.834, 9.911], [1.929, 3.503, 9.809], [3.227, 8.516, 6.585], [7.849, 0.003, 17.453], [1.459, 5.501, 12.532], [3.402, 10.106, 14.673], [3.613, 6.975, 6.258], [7.61, 2.568, 11.778], [6.298, 5.505, 10.169], [6.135, 9.835, 6.187], [8.926, 6.137, 9.909], [0.512, 7.299, 9.023], [0.958, 4.093, 17.272], [0.296, 9.447, 7.785], [5.799, 5.492, 6.562], [7.412, 3.916, 12.662], [1.473, 9.595, 10.22], [1.513, 0.193, 23.274], [5.348, 8.947, 22.795], [9.263, 7.093, 20.88], [0.144, 0.196, 24.747], [6.438, 0.215, 21.133], [9.35, 1.942, 24.375], [1.512, 7.193, 23.273], [9.35, 8.941, 24.377], [5.97, 4.572, 15.784], [3.572, 3.73, 17.12], [2.259, 0.322, 17.316], [6.651, 1.809, 15.733], [5.393, 7.196, 24.753], [7.781, 7.269, 19.469], [8.205, 0.192, 24.803], [5.32, 5.411, 20.724], [2.625, 1.943, 22.991], [0.091, 5.441, 20.683], [3.656, 9.012, 19.063], [4.021, 3.911, 20.275], [0.145, 7.195, 24.748], [8.204, 3.693, 24.802], [4.097, 8.941, 24.378], [6.761, 7.193, 23.279], [1.703, 5.436, 19.304], [0.098, 5.448, 22.79], [2.487, 0.211, 19.405], [7.873, 1.943, 22.991], [1.305, 7.304, 21.049], [1.222, 0.229, 21.105], [7.71, 3.508, 19.326], [1.512, 3.693, 23.274], [5.051, 8.931, 20.636], [8.204, 7.192, 24.804], [5.393, 0.194, 24.752], [7.874, 5.444, 22.99], [1.238, 3.656, 21.105], [5.056, 1.936, 20.628], [7.875, 8.942, 22.991], [5.393, 3.694, 24.753], [4.097, 5.442, 24.379], [9.597, 5.9, 18.666], [10.033, 5.956, 15.715], [4.098, 1.941, 24.38], [7.772, 0.193, 19.569], [6.486, 7.236, 21.136], [0.098, 8.947, 22.791], [5.347, 5.447, 22.796], [3.957, 0.195, 20.905], [0.144, 3.694, 24.746], [2.952, 3.694, 24.802], [6.462, 8.962, 19.222], [1.18, 1.944, 19.138], [10.371, 1.979, 20.69], [6.475, 3.598, 21.121], [6.762, 0.192, 23.28], [4.044, 6.95, 20.372], [8.98, 1.843, 19.151], [9.247, 3.892, 20.592], [2.953, 0.192, 24.802], [2.357, 7.443, 19.269], [0.098, 1.948, 22.789], [2.626, 8.943, 22.987], [4.057, 6.337, 16.352], [9.349, 5.442, 24.376], [6.761, 3.693, 23.279], [5.346, 1.948, 22.795], [2.472, 3.498, 18.945], [8.51, 8.931, 15.437], [2.952, 7.192, 24.801], [10.312, 8.977, 20.725], [2.625, 5.443, 22.989], [3.753, 1.802, 18.972], [8.98, 8.978, 19.168], [1.089, 9.082, 19.123], [8.066, 3.79, 17.293], [8.012, 2.864, 15.752], [6.778, 5.41, 19.291], [4.28, 4.715, 15.722], [7.464, 7.366, 17.388], [0.023, 7.056, 13.363], [4.43, 7.935, 14.315], [5.831, 4.027, 12.985], [1.922, 0.156, 12.587], [8.189, 3.735, 14.125], [3.693, 5.464, 13.983], [5.278, 1.568, 12.371], [5.623, 9.29, 16.092], [7.978, 5.341, 12.131], [4.207, 0.982, 16.321], [9.203, 0.205, 21.03], [1.466, 7.07, 17.345], [2.122, 8.182, 13.555], [0.046, 10.421, 16.871], [6.44, 1.898, 19.149], [7.298, 8.985, 16.645], [0.696, 9.944, 14.866], [0.275, 5.717, 17.261]]}, "structure_after_r2SCAN": {"cell_angstrom": [10.5, 10.5, 30.0], "elements": "O O Si Si O O O O O Si O O O Si Si Si O O Si O Si O O Si O Si O Si O O O O O O O Si Si O Si O Si Si Si O O O Si Si O Si O O O O Si O O Si O O O O O O Si O O O O O Si O Hf O O O O Hf Hf Hf O O O O O Hf O Hf O Hf O O O O Hf Hf O O Hf O O O Hf Hf Hf O O O O Hf O O Hf O O Hf Hf O O O O O O O O Hf O Hf O O O O Hf O O O Hf Hf O Hf O O Hf O O O O O Mo O Mo O Pm Pm O O O O O O O Pm O O O Pm O Mo O Mo", "tags": "01011100010100111110101100111011011000000010000101000001101110110101001122121222111121212111222212121112122211222112112212211112111212212221121211111111111111111111111111", "positions_angstrom": [[4.548, 9.423, 6.238], [9.778, 3.449, 9.384], [1.286, 8.733, 8.847], [0.606, 2.606, 9.651], [4.565, 2.874, 14.648], [3.15, 1.322, 10.573], [8.358, 1.677, 8.408], [8.595, 7.397, 7.701], [8.01, 4.345, 7.513], [4.779, 5.442, 9.948], [7.079, 8.586, 5.748], [0.544, 1.556, 10.897], [4.397, 6.359, 8.624], [4.321, 5.8, 7.128], [7.687, 8.73, 12.2], [2.29, 9.806, 13.862], [6.621, 8.364, 13.378], [10.412, 5.396, 7.452], [7.706, 6.201, 10.651], [0.946, 1.65, 8.39], [9.764, 6.464, 8.398], [2.76, 8.645, 8.159], [6.256, 1.23, 9.846], [4.881, 2.921, 13.035], [8.089, 6.135, 5.522], [7.242, 4.876, 6.168], [7.414, 10.314, 11.794], [3.363, 2.69, 9.68], [9.865, 1.983, 15.666], [6.336, 0.711, 5.266], [9.224, 8.398, 12.539], [4.017, 5.972, 11.312], [6.229, 2.314, 7.305], [7.302, 7.731, 10.964], [3.534, 3.573, 12.418], [0.662, 1.818, 6.779], [0.393, 9.435, 6.172], [3.767, 2.085, 8.24], [6.037, 2.273, 5.708], [2.039, 2.406, 6.203], [8.977, 3.139, 7.977], [6.831, 1.205, 8.306], [1.791, 0.512, 11.01], [0.237, 0.528, 5.873], [6.647, 10.227, 7.685], [4.456, 2.57, 5.567], [3.451, 2.866, 6.822], [6.746, 1.22, 11.385], [1.895, 8.942, 5.73], [3.226, 5.186, 12.509], [9.952, 2.892, 6.694], [6.951, 3.549, 5.196], [3.434, 4.455, 7.104], [9.718, 8.455, 5.579], [8.378, 7.651, 6.114], [4.495, 3.834, 9.918], [1.954, 3.51, 9.815], [3.227, 8.516, 6.585], [8.482, 0.191, 17.25], [1.697, 5.548, 12.636], [3.72, 10.221, 14.533], [3.613, 6.975, 6.258], [7.769, 2.495, 11.664], [6.378, 5.486, 10.1], [6.135, 9.835, 6.187], [8.992, 6.015, 9.766], [0.512, 7.299, 9.023], [1.506, 4.336, 17.075], [0.296, 9.447, 7.785], [5.799, 5.492, 6.562], [7.642, 3.872, 12.503], [1.496, 9.604, 10.232], [2.101, 0.472, 23.041], [5.936, 9.227, 22.561], [9.849, 7.373, 20.648], [0.733, 0.476, 24.513], [7.04, 0.475, 20.915], [9.938, 2.222, 24.141], [2.101, 7.472, 23.039], [9.938, 9.221, 24.143], [6.584, 4.521, 15.583], [4.135, 4.123, 17.039], [2.737, 0.621, 17.134], [7.089, 1.874, 15.709], [5.981, 7.475, 24.52], [8.404, 7.549, 19.165], [8.793, 0.472, 24.569], [5.946, 5.689, 20.473], [3.213, 2.222, 22.757], [0.676, 5.732, 20.438], [4.251, 9.296, 18.844], [4.632, 4.175, 20.08], [0.734, 7.475, 24.514], [8.793, 3.973, 24.568], [4.686, 9.221, 24.144], [7.35, 7.473, 23.046], [2.286, 5.708, 19.106], [0.686, 5.728, 22.556], [3.072, 0.488, 19.18], [8.461, 2.223, 22.757], [1.909, 7.588, 20.827], [1.824, 0.49, 20.89], [8.314, 3.771, 19.052], [2.101, 3.973, 23.04], [5.652, 9.194, 20.394], [8.792, 7.472, 24.57], [5.982, 0.474, 24.518], [8.462, 5.724, 22.756], [1.822, 3.94, 20.91], [5.648, 2.218, 20.383], [8.464, 9.222, 22.757], [5.982, 3.974, 24.52], [4.685, 5.722, 24.146], [10.232, 6.234, 18.434], [10.672, 6.302, 15.495], [4.686, 2.221, 24.146], [8.367, 0.454, 19.347], [7.096, 7.502, 20.902], [0.687, 9.227, 22.557], [5.935, 5.727, 22.562], [4.567, 0.47, 20.682], [0.733, 3.974, 24.512], [3.541, 3.973, 24.568], [7.057, 9.218, 18.997], [1.769, 2.225, 18.95], [10.954, 2.267, 20.457], [7.087, 3.886, 20.897], [7.35, 0.472, 23.046], [4.657, 7.214, 20.116], [9.581, 2.09, 18.917], [9.855, 4.17, 20.312], [3.541, 0.472, 24.568], [2.968, 7.712, 19.013], [0.686, 2.227, 22.555], [3.214, 9.223, 22.753], [4.968, 6.581, 16.158], [9.937, 5.722, 24.142], [7.35, 3.973, 23.046], [5.935, 2.228, 22.562], [3.067, 3.78, 18.738], [8.687, 9.45, 14.94], [3.54, 7.472, 24.567], [10.916, 9.243, 20.495], [3.213, 5.723, 22.755], [4.347, 2.066, 18.749], [9.593, 9.265, 18.965], [1.675, 9.336, 18.88], [8.66, 3.997, 17.061], [8.424, 2.962, 15.58], [7.396, 5.687, 19.033], [4.917, 4.902, 15.564], [8.187, 7.754, 17.078], [0.443, 7.261, 13.257], [4.736, 8.059, 14.31], [6.08, 4.019, 12.902], [1.936, 0.205, 12.593], [8.54, 3.672, 13.904], [4.039, 5.628, 13.959], [5.449, 1.546, 12.391], [5.971, 9.571, 15.998], [8.142, 5.303, 11.994], [4.66, 1.082, 16.048], [9.802, 0.48, 20.814], [2.225, 7.264, 17.091], [2.522, 8.247, 13.437], [0.551, 10.748, 16.75], [7.049, 2.165, 18.937], [7.737, 9.326, 16.32], [1.06, 9.772, 14.921], [0.925, 5.993, 17.029]]}, "notes_on_the_results": {"known_limit": "Where our DFT code holds a lanthanide's 4f shell in the core, it uses pslibrary's PAW files with an added f projector. That projector was set by agreement with VASP, so a repeat in VASP isn't wholly independent. "}, "run_times": ["melt and quench of 2 cells with the learned potential PET-MAD, 64 runs (170 atoms): 2,472 to 7,018 s each on 4 vCPUs (AMD EPYC, Intel Xeon).", "r²SCAN relaxation in our DFT code, 126 runs (170 atoms): 130 to 1,284 s each on 16 vCPUs (AMD EPYC, Intel Xeon).", "HSE06 single point in our DFT code, 4 runs (170 atoms): 498 to 1,972 s each on 16 vCPUs (AMD EPYC, Intel Xeon)."]}